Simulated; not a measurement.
{"formula": "BaCd2Ge2", "space_group": "I4/mmm", "property": "optical response and colour of a metal", "method": {"name": "r²SCAN", "program": "dft", "known_error": "In our tests on 21 metals, its reflectance near 633 nm missed the measured one by 4 percentage points in the median, but by 19 to 28 in copper, TiN and AuAl₂, and in an earlier test by 38 in VN."}, "notes": ["The spectrum is that of independent particles, without local fields or spin–orbit coupling. The free electrons' damping isn't calculated, but taken as 0.1 eV. The transitions between bands are smeared by 0.1 eV, and their lifetimes, which would smooth peaks and dips, are left out.", "A reflectance is a flat surface's at normal incidence, and the colour is that of its mirror reflection in daylight. They and ε are means over polarisations. The film is free-standing and has that mean ε, and the sunlight is AM1.5G. The sphere is far smaller than the wavelength, and a value for a range is a mean over photon energy. The dip is the lowest clear local minimum from 390 to 750 nm, and its place is only rough.", "The lowest plasmon is taken as the first energy at which ε₁ rises through zero with an ε₂ under 2, or under 5 if that zero is sharp. The strongest peak of energy loss can lie far higher. Over 8 eV ε₁ often grazes zero, so the plasmon can be many eV wide, and another zero could have counted. Its energy hasn't been tested against measurement."], "structure": {"cell": {"a": 4.741, "c": 11.179}, "sites": [["Ba", "2a", 0, 0, 0], ["Cd", "4d", 0, 0.5, 0.25], ["Ge", "4e", 0, 0, 0.386]], "relaxed_in": "r²SCAN", "starting_structure": "a measured one from the Crystallography Open Database"}, "values": {"unscreened_plasma_energy_of_free_electrons_eV": 3.22, "least_unscreened_plasma_energy_over_polarisations_eV": 2.83, "polarisation_of_plasmon_and_onset": "across c", "lowest_plasmon_eV": 11.16, "interband_onset_eV": null, "reflectance_percent": {"450 nm": 50, "550 nm": 51, "633 nm": 50, "650 nm": 51}, "permittivity_at_633_nm": {"ε1": 3.4, "ε2": 19}, "dip_in_reflectance": {"wavelength_nm": 600, "reflectance_percent": 49}, "interband_ε2": {"0.5 eV": 12, "0.75 eV": 15, "1 eV": 19, "1.25 eV": 29, "1.5 eV": 25, "2 eV": 18, "3 eV": 16, "5 eV": 6.6}, "colour_CIELAB": {"L*": 76, "a*": -1, "b*": 0, "C*": 1}, "sunlight_absorbed_by_an_opaque_piece_percent": 48, "daylight_through_a_10_nm_film_percent": 24, "width_of_hyperbolic_range_eV": 0.0, "absorption_of_a_small_sphere_in_water_um2_per_um3": {"400 to 700 nm": 13, "700 to 1350 nm": 4.5}, "mean_interband_ε2_from_800_to_2500_nm": 21}, "ground_state": {"method": "r²SCAN", "program": "dft", "energy_above_hull_meV_per_atom": 0, "magnetic_order": "none"}, "notes_on_the_results": {"notes": ["The free electrons' plasma energy is 3.22 eV (3.4 across c and 2.8 along c). The plasmon is given for light polarised across c, where the crystal conducts best. That polarisation's ε₁ first rises through zero at 0.75 eV, but with an ε₂ of 10 that is too damped to count as a plasmon. The lowest zero that is sharp, or has little loss, is the plasmon at 11.16 eV.", "Up to 8 eV, the mean ε₂ of the transitions between bands has a local peak of 29 at 1.3 eV. For light polarised across c, the ε₂ of the transitions between bands is already over 1 at 0.3 eV, the lowest energy that is looked at, so no onset is given. A clear window, in which it stays under 1 just above the plasmon, is looked for only where the plasmon lies under 5 eV.", "At 633 nm, by axis, ε is 7.1 + 17i across c and −4.2 + 23i along c. Depending on the polarisation, it reflects 46% across c and 59% along c, a contrast of 14 points by the unrounded values.", "The absorption of a small sphere of it in water has no strong, clear peak between 0.5 and 5 eV, but rises to 82 μm² per μm³ by 5 eV. The sphere's plasmon needs ε₁ near −3.5 and a small ε₂.", "From 1.45 eV to 3.18 eV, ε₁ is negative for one polarisation and positive for another, and that is the widest of several such stretches. But to count as hyperbolic it has to be larger in size than ε₂ in both, and no such range is 0.05 eV wide. Within that stretch it comes nearest at 2.52 eV, where ε is 4.2 + 19i across c and −3.1 + 16i along c."]}, "run_times": {"this_property": ["r²SCAN single point with independent-particle optics (5 atoms, 512 k-points, 41 empty bands): 3.4 min on 4 vCPUs (AMD EPYC)."]}}